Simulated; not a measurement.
{"formula": "CaRhGaGe2", "space_group": "I-4m2", "property": "orbital make-up of the electronic states", "method": {"name": "r²SCAN, with Löwdin's projections of the states", "program": "our DFT code", "known_error": "In our tests on 61 crystals, our DFT code and VASP agreed within 0.05 eV on a centre and 1 point on a share nine times in ten, but another choice of orbitals often changes a share by 10 to 60% of itself, and typically moves a centre by 0.1 eV, or by 0.3 for an early metal's d and 0.7 for a metal's p."}, "notes": ["Our DFT code projects the states on free atoms' orbitals, made orthogonal by Löwdin's method, and our own script averages over energy, so counts and shares are approximate.", "A shell's centre is the mean energy of the middle 80% of its filled states, over all its element's atoms, and its marks are the means around their 10% and 90% points. Its count includes its share of the bonds, so a formally empty shell has one too.", "Energies are from the Fermi level, and states are counted down to −12 eV, or −17 for Ga 4s, Ga 4p, Ge 4s and Ge 4p. A shell may have gaps between its marks, so its centre is a mean and needn't be a level. Weight in a distant band can pull a mark far out, and the centre too.", "Densities of states are of both spins, and are converged to about 5%, except beside narrow peaks and in dips. Those at the Fermi level are averaged over about 0.1 eV, so beside a steep edge they take in its tail.", "The rest of the states lies in shells that aren't named, such as most elements' outer s, or in no orbital, as between the atoms. Most metals' empty p shells aren't projected on, so their neighbours' counts and shares take in part of that weight.", "The empty d shell of Ca is projected on for the shares, and not for the counts.", "The d shell of Ca is wide enough to take in part of the neighbours' states, so its weight at the Fermi level can be too high."], "values": {"filled_shells": {"Rh 4d": {"electrons_per_atom": 8.5, "centre_eV": -2.46, "lower_mark_eV": -4.5, "upper_mark_eV": -0.8}, "Ga 4s": {"electrons_per_atom": 1.0, "centre_eV": -7.86, "lower_mark_eV": -11.3, "upper_mark_eV": -2.7}, "Ga 4p": {"electrons_per_atom": 2.2, "centre_eV": -4.61, "lower_mark_eV": -10.1, "upper_mark_eV": -1.1}, "Ge 4s": {"electrons_per_atom": 1.3, "centre_eV": -9.36, "lower_mark_eV": -11.4, "upper_mark_eV": -3.8}, "Ge 4p": {"electrons_per_atom": 3.1, "centre_eV": -3.62, "lower_mark_eV": -7.6, "upper_mark_eV": -0.8}}, "states_at_the_fermi_level_per_eV_per_atom": 0.31, "mean_states_per_eV_per_atom_in_ranges_from_the_fermi_level": {"−1.5 to 0 eV": 0.59, "−0.3 to 0 eV": 0.49, "0 to 0.3 eV": 0.24, "0 to 1.5 eV": 0.33}, "shares_at_the_fermi_level_percent": {"Rh 4d": 37, "Ge 4p": 31, "Ca 3d": 16, "Ga 4p": 6, "Ge 4s": 3, "Ga 4s": 1, "the rest": 5}, "states_at_the_fermi_level_per_eV_per_atom_of_its_element": {"Ca 3d": 0.25, "Rh 4d": 0.58, "Ga 4s": 0.022, "Ga 4p": 0.097, "Ge 4s": 0.023, "Ge 4p": 0.24}}, "structure": {"cell": {"a": 4.094, "c": 10.882}, "sites": [["Ca", "2a", 0, 0, 0], ["Rh", "2c", 0, 0.5, 0.25], ["Ga", "2d", 0, 0.5, 0.75], ["Ge", "4e", 0, 0, 0.3844]], "relaxed_in": "r²SCAN", "starting_structure": "a calculated one from the Alexandria database"}, "ground_state": {"method": "r²SCAN", "program": "our DFT code", "energy_above_hull_meV_per_atom": 101, "magnetic_order": "none"}, "notes_on_the_results": {"notes": ["Within 1.5 eV of the Fermi level the density of states, per eV and atom and averaged over about 0.1 eV, is highest (1.10) at −1.45 eV. It stays above half of that from −1.78 to −1.02 eV, which reaches beyond those 1.5 eV. Within 1.5 eV of the Fermi level it is lowest (0.22) at +1.00 eV."]}, "run_times": {"this_property": ["Our DFT code, r²SCAN single point with density of states, 2 runs (5 atoms, 9×9×9 k-mesh, 17×17×17 k-mesh for the density of states): 29 to 41 s each on 4 vCPUs (AMD EPYC).", "Of these, the runs added for the analysis of the shells (methods run: r²SCAN) used 1.9 vCPU-minutes.", "Of these, the runs added for the analysis of the Fermi level (methods run: r²SCAN) used 2.7 vCPU-minutes.", "A calculation may also rest on runs that weren't added for it."]}}